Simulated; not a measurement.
{"series": "interstitial H beside site 257 in a stack of monoclinic HfO₂(001) on amorphous SiO₂, and in stacks of the same bonding, by the share of Zr among Hf and Zr", "what_changes": "the share of Zr among Hf and Zr", "about": "These values are gathered from the members' own records, and the series may have further members that aren't given here. A pair of members is compared in the methods that have both. The methods disagree on it if two put it in opposite orders, each by more than any stated margin, and it's otherwise too close to tell if one is within that margin. Signs are counted likewise. A percentage is null where the mean size is within the margin. Agreement between methods doesn't show that they're right.", "quantities": [{"quantity": "the formation energy of charge −1, in eV, with atoms exchanged with their elements and the Fermi level at the valence edge that each member names", "methods_and_checks": ["Plane-wave PAW DFT, with waves that fade out about a cutoff of 510 eV and end at 561, the one k-point (¼, ¼, ¼) and 0.01 eV of Gaussian smearing. The meta-GGA r²SCAN and the screened hybrid HSE06 each relaxed all the atoms, at a fixed lattice. Each cell is a periodic stack of 200 to 350 atoms or so, and a charge's images are corrected for in a model of layered dielectrics. Each charge has the lowest form that a search found near that site with the charge kept at the defect. Where a level lies outside the stack's gap, one of its charges is only metastable, and may lie several eV over a form that gives its carrier to the bands. A layer's band edges are calculated apart, in the same functional on a k-mesh, and lined up by the potential at its inner atoms. They are the bulk material's, and lack a thin layer's confinement, though a monolayer's are those of the lone sheet. A crystal's have r²SCAN's shift from spin–orbit coupling, which nothing else has, and a glass's lie in the tails of its bands. Against 10 measured levels of dangling bonds at Si and SiC under SiO₂, HSE06 was 0.58 eV off on average (28% of the gap). That failed our check, as it did no better between like cases than predicting no change. On Si its +1/0 levels were on average 0.31 eV too low (28%), and its 0/−1 levels 0.13 eV too high (12%). On SiC those of a C adatom over a second-layer C, which may not be the measured centre, were 2.01 eV too high (62%). Against 46 measured levels of main-group defects in bulk crystals, placed in the middle of such stacks' channels, HSE06 gave a value for 43, and was 0.13 eV off on average (7% of the gap). That missed our marks, but beat predicting no change between like cases. Against 24 measured levels of transition metals placed likewise, HSE06 was 0.18 eV off on average (13% of the gap). That passed our check. Against 9 measured levels in insulators, which are less surely assigned, HSE06 gave a value for 7, and was 0.54 eV off on average (8% of the insulator's calculated gap), mostly too low. That missed our marks, but beat predicting no change between like cases. Against 36 measured valence offsets at insulators, HSE06 was 0.73 eV off on average (36% of their size), mostly too low. That missed our marks, but beat predicting no change between like cases. HSE06's isotropic hyperfine couplings were a median of 22% from 9 measured ones. That missed our marks, but beat predicting no change between like cases."], "members": [{"member": "0%: interstitial H, 5.2 Å into the amorphous SiO₂ from interface 2, monoclinic HfO₂(001) over amorphous SiO₂ (started beside O257), from the valence edge of monoclinic HfO₂", "HSE06": 5.62, "HISS": 6.4, "r²SCAN": 4.78}, {"member": "100%: interstitial H, 5.2 Å into the amorphous SiO₂ from interface 2, monoclinic ZrO₂(001) over amorphous SiO₂ (started beside O257), from the valence edge of monoclinic ZrO₂", "HSE06": 5.64, "HISS": 6.42, "r²SCAN": 4.8}], "agreement": {"margin": 0.05, "all methods": {"on_each_member's_sign": {"agree": 2, "disagree": 0}, "on_each_pair's_order": {"agree": 0, "disagree": 0, "too_close_to_tell": 1}}, "HISS against HSE06": {"on_each_member's_sign": {"agree": 2, "disagree": 0}, "on_each_pair's_order": {"agree": 0, "disagree": 0, "too_close_to_tell": 1}, "mean_difference": 0.78, "mean_absolute_difference_as_percent_of_the_mean_size": 13.9, "mean_absolute_difference_in_changes_between_members_as_percent_of_their_mean_size": null}, "r²SCAN against HSE06": {"on_each_member's_sign": {"agree": 2, "disagree": 0}, "on_each_pair's_order": {"agree": 0, "disagree": 0, "too_close_to_tell": 1}, "mean_difference": -0.84, "mean_absolute_difference_as_percent_of_the_mean_size": 14.9, "mean_absolute_difference_in_changes_between_members_as_percent_of_their_mean_size": null}}}, {"quantity": "the formation energy of charge 0, in eV, with atoms exchanged with their elements", "methods_and_checks": ["Plane-wave PAW DFT, with waves that fade out about a cutoff of 510 eV and end at 561, the one k-point (¼, ¼, ¼) and 0.01 eV of Gaussian smearing. The meta-GGA r²SCAN and the screened hybrid HSE06 each relaxed all the atoms, at a fixed lattice. Each cell is a periodic stack of 200 to 350 atoms or so, and a charge's images are corrected for in a model of layered dielectrics. Each charge has the lowest form that a search found near that site with the charge kept at the defect. Where a level lies outside the stack's gap, one of its charges is only metastable, and may lie several eV over a form that gives its carrier to the bands. A layer's band edges are calculated apart, in the same functional on a k-mesh, and lined up by the potential at its inner atoms. They are the bulk material's, and lack a thin layer's confinement, though a monolayer's are those of the lone sheet. A crystal's have r²SCAN's shift from spin–orbit coupling, which nothing else has, and a glass's lie in the tails of its bands. Against 10 measured levels of dangling bonds at Si and SiC under SiO₂, HSE06 was 0.58 eV off on average (28% of the gap). That failed our check, as it did no better between like cases than predicting no change. On Si its +1/0 levels were on average 0.31 eV too low (28%), and its 0/−1 levels 0.13 eV too high (12%). On SiC those of a C adatom over a second-layer C, which may not be the measured centre, were 2.01 eV too high (62%). Against 46 measured levels of main-group defects in bulk crystals, placed in the middle of such stacks' channels, HSE06 gave a value for 43, and was 0.13 eV off on average (7% of the gap). That missed our marks, but beat predicting no change between like cases. Against 24 measured levels of transition metals placed likewise, HSE06 was 0.18 eV off on average (13% of the gap). That passed our check. Against 9 measured levels in insulators, which are less surely assigned, HSE06 gave a value for 7, and was 0.54 eV off on average (8% of the insulator's calculated gap), mostly too low. That missed our marks, but beat predicting no change between like cases. Against 36 measured valence offsets at insulators, HSE06 was 0.73 eV off on average (36% of their size), mostly too low. That missed our marks, but beat predicting no change between like cases. HSE06's isotropic hyperfine couplings were a median of 22% from 9 measured ones. That missed our marks, but beat predicting no change between like cases."], "members": [{"member": "0%: interstitial H, 6.3 Å into the amorphous SiO₂ from interface 1, monoclinic HfO₂(001) under amorphous SiO₂ (started beside O257), from the valence edge of monoclinic HfO₂", "HSE06": 2.32, "HISS": 2.3, "r²SCAN": 2.27}, {"member": "100%: interstitial H, 6.3 Å into the amorphous SiO₂ from interface 1, monoclinic ZrO₂(001) under amorphous SiO₂ (started beside O257), from the valence edge of monoclinic ZrO₂", "HSE06": 2.31, "HISS": 2.3, "r²SCAN": 2.27}], "agreement": {"margin": 0.05, "all methods": {"on_each_member's_sign": {"agree": 2, "disagree": 0}, "on_each_pair's_order": {"agree": 0, "disagree": 0, "too_close_to_tell": 1}}, "HISS against HSE06": {"on_each_member's_sign": {"agree": 2, "disagree": 0}, "on_each_pair's_order": {"agree": 0, "disagree": 0, "too_close_to_tell": 1}, "mean_difference": -0.015, "mean_absolute_difference_as_percent_of_the_mean_size": 0.6, "mean_absolute_difference_in_changes_between_members_as_percent_of_their_mean_size": null}, "r²SCAN against HSE06": {"on_each_member's_sign": {"agree": 2, "disagree": 0}, "on_each_pair's_order": {"agree": 0, "disagree": 0, "too_close_to_tell": 1}, "mean_difference": -0.045, "mean_absolute_difference_as_percent_of_the_mean_size": 1.9, "mean_absolute_difference_in_changes_between_members_as_percent_of_their_mean_size": null}}}, {"quantity": "the formation energy of charge +1, in eV, with atoms exchanged with their elements and the Fermi level at the valence edge that each member names", "methods_and_checks": ["Plane-wave PAW DFT, with waves that fade out about a cutoff of 510 eV and end at 561, the one k-point (¼, ¼, ¼) and 0.01 eV of Gaussian smearing. The meta-GGA r²SCAN and the screened hybrid HSE06 each relaxed all the atoms, at a fixed lattice. Each cell is a periodic stack of 200 to 350 atoms or so, and a charge's images are corrected for in a model of layered dielectrics. Each charge has the lowest form that a search found near that site with the charge kept at the defect. Where a level lies outside the stack's gap, one of its charges is only metastable, and may lie several eV over a form that gives its carrier to the bands. A layer's band edges are calculated apart, in the same functional on a k-mesh, and lined up by the potential at its inner atoms. They are the bulk material's, and lack a thin layer's confinement, though a monolayer's are those of the lone sheet. A crystal's have r²SCAN's shift from spin–orbit coupling, which nothing else has, and a glass's lie in the tails of its bands. Against 10 measured levels of dangling bonds at Si and SiC under SiO₂, HSE06 was 0.58 eV off on average (28% of the gap). That failed our check, as it did no better between like cases than predicting no change. On Si its +1/0 levels were on average 0.31 eV too low (28%), and its 0/−1 levels 0.13 eV too high (12%). On SiC those of a C adatom over a second-layer C, which may not be the measured centre, were 2.01 eV too high (62%). Against 46 measured levels of main-group defects in bulk crystals, placed in the middle of such stacks' channels, HSE06 gave a value for 43, and was 0.13 eV off on average (7% of the gap). That missed our marks, but beat predicting no change between like cases. Against 24 measured levels of transition metals placed likewise, HSE06 was 0.18 eV off on average (13% of the gap). That passed our check. Against 9 measured levels in insulators, which are less surely assigned, HSE06 gave a value for 7, and was 0.54 eV off on average (8% of the insulator's calculated gap), mostly too low. That missed our marks, but beat predicting no change between like cases. Against 36 measured valence offsets at insulators, HSE06 was 0.73 eV off on average (36% of their size), mostly too low. That missed our marks, but beat predicting no change between like cases. HSE06's isotropic hyperfine couplings were a median of 22% from 9 measured ones. That missed our marks, but beat predicting no change between like cases."], "members": [{"member": "0%: interstitial H, 6.7 Å into the amorphous SiO₂ from interface 1, monoclinic HfO₂(001) under amorphous SiO₂ (started beside O257), from the valence edge of monoclinic HfO₂", "HSE06": -2.26, "HISS": -2.88, "r²SCAN": -1.43}, {"member": "100%: interstitial H, 5.5 Å into the amorphous SiO₂ from interface 2, monoclinic ZrO₂(001) over amorphous SiO₂ (started beside O257), from the valence edge of monoclinic ZrO₂", "HSE06": -2.29, "HISS": -2.9, "r²SCAN": -1.51}], "agreement": {"margin": 0.05, "all methods": {"on_each_member's_sign": {"agree": 2, "disagree": 0}, "on_each_pair's_order": {"agree": 0, "disagree": 0, "too_close_to_tell": 1}}, "HISS against HSE06": {"on_each_member's_sign": {"agree": 2, "disagree": 0}, "on_each_pair's_order": {"agree": 0, "disagree": 0, "too_close_to_tell": 1}, "mean_difference": -0.615, "mean_absolute_difference_as_percent_of_the_mean_size": 27.0, "mean_absolute_difference_in_changes_between_members_as_percent_of_their_mean_size": null}, "r²SCAN against HSE06": {"on_each_member's_sign": {"agree": 2, "disagree": 0}, "on_each_pair's_order": {"agree": 0, "disagree": 0, "too_close_to_tell": 1}, "mean_difference": 0.805, "mean_absolute_difference_as_percent_of_the_mean_size": 35.4, "mean_absolute_difference_in_changes_between_members_as_percent_of_their_mean_size": null}}}, {"quantity": "the level +1/0, in eV over the valence edge that each member names", "methods_and_checks": ["Plane-wave PAW DFT, with waves that fade out about a cutoff of 510 eV and end at 561, the one k-point (¼, ¼, ¼) and 0.01 eV of Gaussian smearing. The meta-GGA r²SCAN and the screened hybrid HSE06 each relaxed all the atoms, at a fixed lattice. Each cell is a periodic stack of 200 to 350 atoms or so, and a charge's images are corrected for in a model of layered dielectrics. Each charge has the lowest form that a search found near that site with the charge kept at the defect. Where a level lies outside the stack's gap, one of its charges is only metastable, and may lie several eV over a form that gives its carrier to the bands. A layer's band edges are calculated apart, in the same functional on a k-mesh, and lined up by the potential at its inner atoms. They are the bulk material's, and lack a thin layer's confinement, though a monolayer's are those of the lone sheet. A crystal's have r²SCAN's shift from spin–orbit coupling, which nothing else has, and a glass's lie in the tails of its bands. Against 10 measured levels of dangling bonds at Si and SiC under SiO₂, HSE06 was 0.58 eV off on average (28% of the gap). That failed our check, as it did no better between like cases than predicting no change. On Si its +1/0 levels were on average 0.31 eV too low (28%), and its 0/−1 levels 0.13 eV too high (12%). On SiC those of a C adatom over a second-layer C, which may not be the measured centre, were 2.01 eV too high (62%). Against 46 measured levels of main-group defects in bulk crystals, placed in the middle of such stacks' channels, HSE06 gave a value for 43, and was 0.13 eV off on average (7% of the gap). That missed our marks, but beat predicting no change between like cases. Against 24 measured levels of transition metals placed likewise, HSE06 was 0.18 eV off on average (13% of the gap). That passed our check. Against 9 measured levels in insulators, which are less surely assigned, HSE06 gave a value for 7, and was 0.54 eV off on average (8% of the insulator's calculated gap), mostly too low. That missed our marks, but beat predicting no change between like cases. Against 36 measured valence offsets at insulators, HSE06 was 0.73 eV off on average (36% of their size), mostly too low. That missed our marks, but beat predicting no change between like cases. HSE06's isotropic hyperfine couplings were a median of 22% from 9 measured ones. That missed our marks, but beat predicting no change between like cases."], "members": [{"member": "0%: interstitial H, in charge +1, 6.7 Å into the amorphous SiO₂ from interface 1, monoclinic HfO₂(001) under amorphous SiO₂; in charge 0, 6.3 Å into the amorphous SiO₂ from interface 1, monoclinic HfO₂(001) under amorphous SiO₂ (started beside O257), from the valence edge of monoclinic HfO₂", "note": "In HSE06 these two charges are never the lowest together.", "HSE06": 4.57, "HISS": 5.18, "TASK": 3.89, "r²SCAN": 3.7}, {"member": "100%: interstitial H, in charge +1, 5.5 Å into the amorphous SiO₂ from interface 2, monoclinic ZrO₂(001) over amorphous SiO₂; in charge 0, 6.3 Å into the amorphous SiO₂ from interface 1, monoclinic ZrO₂(001) under amorphous SiO₂ (started beside O257), from the valence edge of monoclinic ZrO₂", "note": "In HSE06 these two charges are never the lowest together.", "HSE06": 4.6, "HISS": 5.19, "TASK": 4.0, "r²SCAN": 3.77}], "agreement": {"margin": 0.05, "HISS against HSE06": {"on_each_member's_sign": {"agree": 2, "disagree": 0}, "on_each_pair's_order": {"agree": 0, "disagree": 0, "too_close_to_tell": 1}, "mean_difference": 0.6, "mean_absolute_difference_as_percent_of_the_mean_size": 13.1, "mean_absolute_difference_in_changes_between_members_as_percent_of_their_mean_size": null}, "TASK against HSE06": {"on_each_member's_sign": {"agree": 2, "disagree": 0}, "on_each_pair's_order": {"agree": 0, "disagree": 0, "too_close_to_tell": 1}, "mean_difference": -0.64, "mean_absolute_difference_as_percent_of_the_mean_size": 14.0, "mean_absolute_difference_in_changes_between_members_as_percent_of_their_mean_size": null}, "r²SCAN against HSE06": {"on_each_member's_sign": {"agree": 2, "disagree": 0}, "on_each_pair's_order": {"agree": 0, "disagree": 0, "too_close_to_tell": 1}, "mean_difference": -0.85, "mean_absolute_difference_as_percent_of_the_mean_size": 18.5, "mean_absolute_difference_in_changes_between_members_as_percent_of_their_mean_size": null}}}, {"quantity": "the level +1/−1, in eV over the valence edge that each member names", "methods_and_checks": ["Plane-wave PAW DFT, with waves that fade out about a cutoff of 510 eV and end at 561, the one k-point (¼, ¼, ¼) and 0.01 eV of Gaussian smearing. The meta-GGA r²SCAN and the screened hybrid HSE06 each relaxed all the atoms, at a fixed lattice. Each cell is a periodic stack of 200 to 350 atoms or so, and a charge's images are corrected for in a model of layered dielectrics. Each charge has the lowest form that a search found near that site with the charge kept at the defect. Where a level lies outside the stack's gap, one of its charges is only metastable, and may lie several eV over a form that gives its carrier to the bands. A layer's band edges are calculated apart, in the same functional on a k-mesh, and lined up by the potential at its inner atoms. They are the bulk material's, and lack a thin layer's confinement, though a monolayer's are those of the lone sheet. A crystal's have r²SCAN's shift from spin–orbit coupling, which nothing else has, and a glass's lie in the tails of its bands. Against 10 measured levels of dangling bonds at Si and SiC under SiO₂, HSE06 was 0.58 eV off on average (28% of the gap). That failed our check, as it did no better between like cases than predicting no change. On Si its +1/0 levels were on average 0.31 eV too low (28%), and its 0/−1 levels 0.13 eV too high (12%). On SiC those of a C adatom over a second-layer C, which may not be the measured centre, were 2.01 eV too high (62%). Against 46 measured levels of main-group defects in bulk crystals, placed in the middle of such stacks' channels, HSE06 gave a value for 43, and was 0.13 eV off on average (7% of the gap). That missed our marks, but beat predicting no change between like cases. Against 24 measured levels of transition metals placed likewise, HSE06 was 0.18 eV off on average (13% of the gap). That passed our check. Against 9 measured levels in insulators, which are less surely assigned, HSE06 gave a value for 7, and was 0.54 eV off on average (8% of the insulator's calculated gap), mostly too low. That missed our marks, but beat predicting no change between like cases. Against 36 measured valence offsets at insulators, HSE06 was 0.73 eV off on average (36% of their size), mostly too low. That missed our marks, but beat predicting no change between like cases. HSE06's isotropic hyperfine couplings were a median of 22% from 9 measured ones. That missed our marks, but beat predicting no change between like cases."], "members": [{"member": "0%: interstitial H, in charge +1, 6.7 Å into the amorphous SiO₂ from interface 1, monoclinic HfO₂(001) under amorphous SiO₂; in charge −1, 5.2 Å into the amorphous SiO₂ from interface 2, monoclinic HfO₂(001) over amorphous SiO₂ (started beside O257), from the valence edge of monoclinic HfO₂", "HSE06": 3.94, "HISS": 4.64, "TASK": 3.2, "r²SCAN": 3.11}, {"member": "100%: interstitial H, in charge +1, 5.5 Å into the amorphous SiO₂ from interface 2, monoclinic ZrO₂(001) over amorphous SiO₂; in charge −1, 5.2 Å into the amorphous SiO₂ from interface 2, monoclinic ZrO₂(001) over amorphous SiO₂ (started beside O257), from the valence edge of monoclinic ZrO₂", "HSE06": 3.97, "HISS": 4.66, "TASK": 3.26, "r²SCAN": 3.16}], "agreement": {"margin": 0.05, "HISS against HSE06": {"on_each_member's_sign": {"agree": 2, "disagree": 0}, "on_each_pair's_order": {"agree": 0, "disagree": 0, "too_close_to_tell": 1}, "mean_difference": 0.695, "mean_absolute_difference_as_percent_of_the_mean_size": 17.6, "mean_absolute_difference_in_changes_between_members_as_percent_of_their_mean_size": null}, "TASK against HSE06": {"on_each_member's_sign": {"agree": 2, "disagree": 0}, "on_each_pair's_order": {"agree": 0, "disagree": 0, "too_close_to_tell": 1}, "mean_difference": -0.725, "mean_absolute_difference_as_percent_of_the_mean_size": 18.3, "mean_absolute_difference_in_changes_between_members_as_percent_of_their_mean_size": null}, "r²SCAN against HSE06": {"on_each_member's_sign": {"agree": 2, "disagree": 0}, "on_each_pair's_order": {"agree": 0, "disagree": 0, "too_close_to_tell": 1}, "mean_difference": -0.82, "mean_absolute_difference_as_percent_of_the_mean_size": 20.7, "mean_absolute_difference_in_changes_between_members_as_percent_of_their_mean_size": null}}}, {"quantity": "the level 0/−1, in eV over the valence edge that each member names", "methods_and_checks": ["Plane-wave PAW DFT, with waves that fade out about a cutoff of 510 eV and end at 561, the one k-point (¼, ¼, ¼) and 0.01 eV of Gaussian smearing. The meta-GGA r²SCAN and the screened hybrid HSE06 each relaxed all the atoms, at a fixed lattice. Each cell is a periodic stack of 200 to 350 atoms or so, and a charge's images are corrected for in a model of layered dielectrics. Each charge has the lowest form that a search found near that site with the charge kept at the defect. Where a level lies outside the stack's gap, one of its charges is only metastable, and may lie several eV over a form that gives its carrier to the bands. A layer's band edges are calculated apart, in the same functional on a k-mesh, and lined up by the potential at its inner atoms. They are the bulk material's, and lack a thin layer's confinement, though a monolayer's are those of the lone sheet. A crystal's have r²SCAN's shift from spin–orbit coupling, which nothing else has, and a glass's lie in the tails of its bands. Against 10 measured levels of dangling bonds at Si and SiC under SiO₂, HSE06 was 0.58 eV off on average (28% of the gap). That failed our check, as it did no better between like cases than predicting no change. On Si its +1/0 levels were on average 0.31 eV too low (28%), and its 0/−1 levels 0.13 eV too high (12%). On SiC those of a C adatom over a second-layer C, which may not be the measured centre, were 2.01 eV too high (62%). Against 46 measured levels of main-group defects in bulk crystals, placed in the middle of such stacks' channels, HSE06 gave a value for 43, and was 0.13 eV off on average (7% of the gap). That missed our marks, but beat predicting no change between like cases. Against 24 measured levels of transition metals placed likewise, HSE06 was 0.18 eV off on average (13% of the gap). That passed our check. Against 9 measured levels in insulators, which are less surely assigned, HSE06 gave a value for 7, and was 0.54 eV off on average (8% of the insulator's calculated gap), mostly too low. That missed our marks, but beat predicting no change between like cases. Against 36 measured valence offsets at insulators, HSE06 was 0.73 eV off on average (36% of their size), mostly too low. That missed our marks, but beat predicting no change between like cases. HSE06's isotropic hyperfine couplings were a median of 22% from 9 measured ones. That missed our marks, but beat predicting no change between like cases."], "members": [{"member": "0%: interstitial H, in charge 0, 6.3 Å into the amorphous SiO₂ from interface 1, monoclinic HfO₂(001) under amorphous SiO₂; in charge −1, 5.2 Å into the amorphous SiO₂ from interface 2, monoclinic HfO₂(001) over amorphous SiO₂ (started beside O257), from the valence edge of monoclinic HfO₂", "note": "In HSE06 these two charges are never the lowest together.", "HSE06": 3.3, "HISS": 4.1, "TASK": 2.5, "r²SCAN": 2.51}, {"member": "100%: interstitial H, in charge 0, 6.3 Å into the amorphous SiO₂ from interface 1, monoclinic ZrO₂(001) under amorphous SiO₂; in charge −1, 5.2 Å into the amorphous SiO₂ from interface 2, monoclinic ZrO₂(001) over amorphous SiO₂ (started beside O257), from the valence edge of monoclinic ZrO₂", "note": "In HSE06 these two charges are never the lowest together.", "HSE06": 3.33, "HISS": 4.12, "TASK": 2.52, "r²SCAN": 2.54}], "agreement": {"margin": 0.05, "HISS against HSE06": {"on_each_member's_sign": {"agree": 2, "disagree": 0}, "on_each_pair's_order": {"agree": 0, "disagree": 0, "too_close_to_tell": 1}, "mean_difference": 0.795, "mean_absolute_difference_as_percent_of_the_mean_size": 24.0, "mean_absolute_difference_in_changes_between_members_as_percent_of_their_mean_size": null}, "TASK against HSE06": {"on_each_member's_sign": {"agree": 2, "disagree": 0}, "on_each_pair's_order": {"agree": 0, "disagree": 0, "too_close_to_tell": 1}, "mean_difference": -0.805, "mean_absolute_difference_as_percent_of_the_mean_size": 24.3, "mean_absolute_difference_in_changes_between_members_as_percent_of_their_mean_size": null}, "r²SCAN against HSE06": {"on_each_member's_sign": {"agree": 2, "disagree": 0}, "on_each_pair's_order": {"agree": 0, "disagree": 0, "too_close_to_tell": 1}, "mean_difference": -0.79, "mean_absolute_difference_as_percent_of_the_mean_size": 23.8, "mean_absolute_difference_in_changes_between_members_as_percent_of_their_mean_size": null}}}]}